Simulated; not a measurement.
{"material": "amorphous SiO₂/largely crystalline HfO₂ with an oxide layer of 50% B and 50% In", "family": "dipole layers between amorphous silica and largely crystalline hafnia", "design": {"dopant": "B", "codopant": "In", "share": 50}, "added_cations_1e14_per_cm2": {"B": 3.63, "In": 3.63}, "method": "Learned potentials made this structure. NEP89 quenched the two films, and PET-MAD relaxed them, and then, with every mass set to 25 u, melted the middle of the stack at 5000 K, held it at 3200 K for 4.5 ps, cooled it to 1400 K in 9 ps and then to 100 K, and relaxed it. r²SCAN at 500 eV (PAW, Γ point, dipole correction) then relaxed it for up to 12 steps, towards 0.12 eV/Å. Atoms tagged 0 stayed where the potentials put them, and those tagged 2 moved as one body. The undoped stacks' and crystalline oxides' values were calculated beforehand in the DFT code, with the same PAW files. A threshold shift is the vacuum step of a blank, which is the same stack with a layer of HfO₂, less this stack's.", "check_against_measurements": "This method missed its check: for six elements, differences between mean shifts were 0.32 V off, where 0.25 was allowed and predicting no change gives 0.44. That supports a large change's direction, and not its size. The other quantities are unchecked. No measured shift was compared for B. No measured shift was compared for In.", "limits": "There is no silicon channel, gate metal or fixed charge, and the layer was put at the interface by hand. The potentials have no explicit long-range electrostatics. PET-MAD's energies favour large dipoles more than r²SCAN's do, so it probably exaggerates differences between layers. The slab's free faces can set its gap. The melt's height is fixed by an assumed volume for each oxide, which the added thickness mostly repeats.", "note": "This is one small glass. Its step scatters from glass to glass by 0.6 to 1.2 V, depending on the layer, so only the mean of many is a prediction. A state's shares are as the DFT code divides it among the atoms, and another division would give other shares.", "zero_of_the_shifts": "The blank only adds HfO₂ to HfO₂, which should shift nothing, yet its vacuum step lies 0.26 ± 0.05 V from that of the stack with no layer, for an unknown cause. So the zero of these shifts is unsure by about that much, and those from the blank were mostly more negative than the measured ones. This layer's mean shift is negative from the blank and positive from the stack with no layer, so the calculation doesn't show which way it moves a threshold.", "threshold_shift_of_all_cells_V": {"mean": -0.071, "standard_error": 0.074, "cells": 126, "mean_from_the_stack_with_no_layer": 0.189}, "r2SCAN": {"vacuum_step_hafnia_less_silica_eV": -0.969, "slab_gap_eV": 3.68, "highest_filled_state_shares": {"O": 0.94, "Si": 0.0, "Hf": 0.03, "B": 0.02, "In": 0.0}, "lowest_empty_state_shares": {"O": 0.55, "Si": 0.01, "Hf": 0.09, "B": 0.02, "In": 0.33}, "threshold_shift_V": 0.001, "largest_force_left_eV_per_angstrom": 0.063, "dopants": {"B": {"effective_coordination_number": 2.97, "oxygen_bond_angstrom": 1.371, "share_of_its_oxygens_on_Si": 0.27, "share_of_its_oxygens_on_Hf": 0.45}, "In": {"effective_coordination_number": 5.26, "oxygen_bond_angstrom": 2.159, "share_of_its_oxygens_on_Si": 0.21, "share_of_its_oxygens_on_Hf": 0.79}}, "Si_O_Si_bridges": 43, "oxygens_on_one_Si": 9, "O_O_bonds": 0}, "structure_from_the_learned_potentials": {"cell_angstrom": [10.5, 10.5, 29.0], "elements": "O O O Si O O Si O O Si Si Si O O Si Si O Si O Si O Si Si Si O O Si O Si O O O Si Si O O Si O O Si O O Si O O O O O O O O O O Si O Si Si O O Si O O O O O O O O Si O O O O Hf Hf O O O O O O O O Hf Hf O O Hf O O O Hf O O O O Hf Hf O O O O Hf O Hf O O O Hf O Hf Hf O O O O O Hf Hf Hf O O O Hf Hf O O Hf O Hf O O O Hf O Hf O O O O Hf O Hf O B B O O In O O O O O O B O O B O In In In O", "tags": "01101111001111000100001000001101110101111011110100001100111001111000101021211221222121121211111111222211122221221211122112212211122222112112221111111111111111111111", "positions_angstrom": [[9.99, 1.163, 5.414], [7.214, 1.196, 10.982], [1.163, 8.012, 14.666], [6.334, 0.602, 7.203], [10.272, 8.233, 9.383], [7.286, 6.861, 12.367], [8.834, 6.439, 12.683], [0.652, 9.715, 11.314], [8.33, 4.993, 7.906], [7.31, 4.896, 9.17], [0.088, 1.833, 9.33], [4.523, 8.816, 9.949], [8.385, 9.385, 10.686], [10.483, 3.052, 10.396], [10.016, 8.405, 7.794], [2.273, 7.023, 7.024], [2.165, 5.665, 6.126], [6.186, 6.536, 11.255], [5.89, 4.426, 8.49], [10.462, 2.546, 6.203], [2.137, 4.033, 8.195], [7.879, 7.685, 5.98], [4.315, 4.068, 11.458], [8.198, 4.75, 6.289], [9.816, 9.944, 7.293], [5.176, 10.099, 6.651], [4.969, 8.501, 6.873], [7.59, 0.715, 6.185], [6.931, 2.722, 11.372], [7.053, 6.297, 9.89], [8.616, 7.689, 7.418], [3.369, 3.727, 12.675], [0.213, 4.365, 11.332], [9.891, 8.742, 10.89], [2.608, 6.528, 8.549], [7.57, 3.698, 10.246], [9.007, 10.452, 5.968], [9.83, 9.67, 15.126], [1.006, 3.931, 12.663], [7.917, 0.229, 9.909], [2.976, 0.735, 11.599], [3.49, 7.952, 6.429], [3.945, 0.311, 16.749], [9.75, 7.653, 12.074], [9.29, 0.937, 9.541], [5.183, 0.88, 13.162], [8.546, 9.016, 5.217], [9.375, 5.136, 11.827], [6.987, 0.029, 8.568], [0.841, 7.789, 7.073], [8.214, 6.169, 5.446], [1.482, 3.083, 5.842], [5.048, 7.662, 10.98], [4.606, 0.851, 11.699], [6.249, 7.796, 6.135], [5.566, 3.624, 7.091], [2.3, 5.16, 9.344], [3.894, 9.448, 15.888], [1.431, 0.938, 9.536], [2.477, 4.132, 6.61], [10.492, 2.224, 7.785], [7.201, 3.051, 12.879], [5.112, 10.238, 10.585], [2.91, 9.154, 9.968], [5.478, 5.14, 11.731], [5.664, 2.043, 7.404], [4.088, 3.887, 6.463], [4.992, 8.235, 8.462], [1.981, 10.354, 10.616], [6.736, 4.058, 6.042], [1.065, 5.368, 10.358], [9.41, 3.754, 5.859], [3.582, 0.378, 21.77], [9.069, 0.403, 19.716], [2.169, 5.635, 22.254], [9.31, 4.292, 15.566], [10.453, 0.288, 18.133], [8.79, 2.136, 23.734], [8.792, 9.132, 23.735], [5.373, 7.384, 18.004], [1.054, 0.386, 21.969], [6.305, 3.887, 21.97], [0.732, 9.136, 23.781], [6.66, 5.684, 18.126], [10.086, 0.385, 23.362], [7.196, 1.753, 16.111], [7.851, 7.5, 18.239], [2.17, 9.135, 22.255], [7.809, 0.221, 18.066], [8.791, 5.637, 23.737], [5.228, 0.192, 17.83], [9.102, 3.927, 19.674], [7.633, 2.02, 20.032], [2.734, 0.388, 17.937], [7.719, 5.641, 20.018], [2.772, 5.83, 16.394], [3.988, 7.282, 19.612], [6.515, 9.041, 18.535], [8.833, 7.38, 21.777], [3.54, 9.133, 23.728], [8.834, 0.381, 21.778], [0.732, 2.136, 23.782], [1.111, 9.131, 18.587], [2.415, 9.301, 20.152], [2.676, 7.836, 16.025], [6.306, 0.388, 21.969], [3.581, 3.882, 21.771], [1.053, 3.885, 21.966], [4.834, 7.385, 23.356], [10.282, 5.525, 19.95], [7.422, 9.136, 22.262], [2.168, 2.136, 22.254], [10.147, 9.114, 20.013], [5.98, 2.136, 23.783], [2.582, 5.649, 19.992], [5.195, 3.865, 17.78], [10.169, 2.211, 19.789], [4.833, 0.384, 23.355], [10.086, 3.885, 23.36], [6.539, 2.18, 18.153], [2.51, 2.044, 20.113], [1.055, 7.384, 21.968], [6.307, 7.387, 21.971], [3.91, 3.846, 19.575], [4.834, 3.885, 23.355], [5.98, 5.635, 23.783], [8.846, 6.186, 14.272], [3.86, 0.394, 19.733], [4.981, 9.118, 19.89], [7.42, 2.136, 22.261], [3.539, 2.133, 23.725], [3.54, 5.636, 23.726], [0.733, 5.634, 23.781], [10.086, 7.384, 23.36], [7.628, 9.228, 20.18], [9.222, 7.264, 19.702], [3.583, 7.381, 21.77], [5.028, 2.087, 19.623], [5.076, 5.542, 19.685], [8.831, 3.884, 21.778], [7.421, 5.636, 22.263], [5.98, 9.138, 23.782], [3.606, 3.902, 16.081], [0.176, 7.37, 18.217], [9.951, 3.642, 16.548], [8.506, 5.431, 15.397], [5.133, 2.583, 11.144], [2.728, 7.806, 18.088], [1.332, 5.62, 18.269], [7.521, 5.723, 16.266], [4.051, 1.745, 16.047], [7.725, 3.801, 18.19], [10.32, 4.223, 17.766], [3.546, 4.613, 10.185], [10.361, 2.326, 16.457], [2.16, 3.752, 13.373], [5.119, 4.086, 14.962], [2.53, 3.667, 18.023], [0.472, 8.985, 15.364], [1.232, 9.233, 16.526], [1.158, 2.075, 18.309], [9.068, 0.669, 16.302], [6.029, 2.335, 14.456], [2.185, 3.606, 14.695]]}, "structure_after_r2SCAN": {"cell_angstrom": [10.5, 10.5, 29.0], "elements": "O O O Si O O Si O O Si Si Si O O Si Si O Si O Si O Si Si Si O O Si O Si O O O Si Si O O Si O O Si O O Si O O O O O O O O O O Si O Si Si O O Si O O O O O O O O Si O O O O Hf Hf O O O O O O O O Hf Hf O O Hf O O O Hf O O O O Hf Hf O O O O Hf O Hf O O O Hf O Hf Hf O O O O O Hf Hf Hf O O O Hf Hf O O Hf O Hf O O O Hf O Hf O O O O Hf O Hf O B B O O In O O O O O O B O O B O In In In O", "tags": "01101111001111000100001000001101110101111011110100001100111001111000101021211221222121121211111111222211122221221211122112212211122222112112221111111111111111111111", "positions_angstrom": [[9.99, 1.163, 5.414], [7.225, 1.175, 10.935], [1.498, 8.135, 14.222], [6.334, 0.602, 7.203], [10.302, 8.243, 9.369], [7.312, 6.853, 12.353], [8.883, 6.445, 12.58], [0.668, 9.749, 11.292], [8.33, 4.993, 7.906], [7.31, 4.896, 9.17], [0.114, 1.812, 9.317], [4.525, 8.794, 9.942], [8.403, 9.373, 10.666], [10.508, 3.025, 10.38], [10.016, 8.405, 7.794], [2.273, 7.023, 7.024], [2.165, 5.665, 6.126], [6.188, 6.524, 11.262], [5.89, 4.426, 8.49], [10.462, 2.546, 6.203], [2.137, 4.033, 8.195], [7.879, 7.685, 5.98], [4.337, 4.053, 11.408], [8.198, 4.75, 6.289], [9.816, 9.944, 7.293], [5.176, 10.099, 6.651], [4.969, 8.501, 6.873], [7.59, 0.715, 6.185], [6.978, 2.702, 11.314], [7.047, 6.291, 9.893], [8.616, 7.689, 7.418], [3.279, 3.659, 12.5], [0.222, 4.338, 11.311], [9.921, 8.767, 10.863], [2.608, 6.528, 8.549], [7.602, 3.672, 10.187], [9.007, 10.452, 5.968], [10.104, 9.712, 14.737], [0.934, 3.903, 12.687], [7.943, 0.211, 9.882], [3.017, 0.73, 11.559], [3.49, 7.952, 6.429], [4.215, 0.305, 16.446], [9.801, 7.651, 12.004], [9.327, 0.905, 9.532], [5.273, 0.827, 13.07], [8.546, 9.016, 5.217], [9.37, 5.142, 11.704], [6.987, 0.029, 8.568], [0.841, 7.789, 7.073], [8.214, 6.169, 5.446], [1.482, 3.083, 5.842], [5.042, 7.645, 10.988], [4.648, 0.834, 11.637], [6.249, 7.796, 6.135], [5.566, 3.624, 7.091], [2.344, 5.151, 9.339], [4.176, 9.451, 15.576], [1.471, 0.931, 9.497], [2.477, 4.132, 6.61], [10.492, 2.224, 7.785], [7.35, 3.033, 12.792], [5.132, 10.217, 10.528], [2.916, 9.131, 9.966], [5.482, 5.13, 11.743], [5.664, 2.043, 7.404], [4.088, 3.887, 6.463], [4.992, 8.235, 8.462], [2.008, 10.355, 10.592], [6.736, 4.058, 6.042], [1.143, 5.325, 10.391], [9.41, 3.754, 5.859], [3.847, 0.357, 21.44], [9.332, 0.382, 19.388], [2.434, 5.613, 21.925], [9.364, 4.212, 15.297], [10.712, 0.271, 17.803], [9.055, 2.115, 23.405], [9.057, 9.111, 23.406], [5.598, 7.368, 17.711], [1.319, 0.364, 21.64], [6.57, 3.865, 21.64], [0.997, 9.114, 23.452], [6.858, 5.662, 17.871], [10.351, 0.363, 23.032], [7.41, 1.718, 15.876], [8.088, 7.462, 17.904], [2.435, 9.113, 21.925], [8.075, 0.171, 17.742], [9.056, 5.615, 23.407], [5.478, 0.168, 17.533], [9.369, 3.94, 19.358], [7.876, 1.959, 19.711], [2.984, 0.379, 17.601], [7.97, 5.638, 19.718], [3.032, 5.862, 16.014], [4.212, 7.295, 19.285], [6.769, 9.011, 18.215], [9.098, 7.358, 21.448], [3.805, 9.111, 23.398], [9.099, 0.359, 21.449], [0.997, 2.114, 23.453], [1.362, 9.112, 18.244], [2.69, 9.259, 19.808], [2.937, 7.864, 15.646], [6.571, 0.366, 21.64], [3.846, 3.861, 21.442], [1.318, 3.863, 21.637], [5.099, 7.363, 23.027], [10.531, 5.537, 19.628], [7.687, 9.115, 21.933], [2.433, 2.115, 21.925], [10.42, 9.105, 19.686], [6.245, 2.114, 23.453], [2.814, 5.653, 19.658], [5.403, 3.872, 17.465], [10.409, 2.212, 19.434], [5.098, 0.363, 23.025], [10.351, 3.863, 23.031], [6.79, 2.163, 17.876], [2.749, 2.017, 19.778], [1.32, 7.363, 21.639], [6.572, 7.365, 21.642], [4.14, 3.838, 19.264], [5.099, 3.863, 23.026], [6.245, 5.613, 23.454], [9.028, 6.218, 14.154], [4.115, 0.37, 19.411], [5.253, 9.107, 19.584], [7.685, 2.115, 21.932], [3.804, 2.112, 23.396], [3.806, 5.615, 23.397], [0.998, 5.612, 23.452], [10.351, 7.363, 23.031], [7.905, 9.18, 19.846], [9.458, 7.275, 19.374], [3.848, 7.359, 21.44], [5.26, 2.08, 19.306], [5.3, 5.531, 19.404], [9.096, 3.862, 21.449], [7.686, 5.614, 21.934], [6.245, 9.116, 23.453], [3.829, 3.952, 15.802], [0.401, 7.369, 17.88], [10.106, 3.63, 16.25], [8.604, 5.376, 15.176], [5.178, 2.579, 11.111], [2.965, 7.789, 17.732], [1.565, 5.632, 17.927], [7.568, 5.649, 15.978], [4.342, 1.752, 15.772], [7.946, 3.79, 17.918], [10.517, 4.278, 17.415], [3.65, 4.629, 10.099], [10.531, 2.321, 16.186], [2.137, 3.68, 13.301], [5.237, 4.092, 14.566], [2.737, 3.691, 17.727], [0.751, 9.032, 14.967], [1.457, 9.192, 16.183], [1.404, 2.063, 17.961], [9.298, 0.64, 15.971], [6.158, 2.283, 14.318], [2.264, 3.495, 14.614]]}, "run_times": ["melt and quench of 2 cells with the learned potential PET-MAD, 64 runs (164 atoms): 2,041 to 6,182 s each on 4 vCPUs (AMD EPYC, Intel Xeon).", "r²SCAN relaxation, 128 runs (164 atoms): 115 to 1,090 s each on 16 vCPUs (AMD EPYC, Intel Xeon).", "HSE06 single point, 4 runs (164 atoms): 442 to 849 s each on 16 vCPUs (AMD EPYC, Intel Xeon)."]}